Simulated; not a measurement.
{"material": "amorphous Ga₀.₈La₀.₂O₁.₅ on GaN", "family": "amorphous insulators on GaN and silicon carbide", "design": {"channel": "GaN", "host": "Ga", "guest": "La", "share": 0.2, "nitrogen": 0}, "what": "one periodic stack of amorphous Ga₀.₈La₀.₂O₁.₅ and GaN(0001), with two interfaces", "formula": "Ga160La10H18N120O84", "method": "Quenched from the melt with the learned potential PET-MAD, and partly relaxed in r²SCAN with the channel's inner planes held. The barriers use this stack's line-up, HSE06 edges for the channel, and dielectric-dependent PBE0 edges for the vibrating glass. The channel is two mirrored halves, whose backs are capped with hydrogen and face each other across a gap.", "check_against_measurements": {"summary": "Barriers for holes were compared with 18 photoemission values from three groups, mostly of simple oxides on GaN. A change of insulator within one group's values was 0.63 eV off, against 1.03 eV for predicting no change, but among the metal oxides alone it was hardly better than predicting no change. Barriers for electrons failed the same check (1.6 eV off, no better than no change), and oxynitrides, the interface's own dipole and the other properties are unchecked.", "properties": {"barrier for holes": {"bar": "missed, with an error in a change of 0.63 eV, where 0.5 was allowed and predicting no change gives 1.03", "least_change_taken_as_resolved": "0.65 eV"}}, "failed": {"barrier for electrons": "an error in a change of 1.63 eV, against a bar of 0.50 and 1.60 for predicting no change"}}, "known_limit": "Against 12 measured cases on GaN and SiC, ten of this method's conduction edges were within about 0.8 eV, as often high as low. MgO's was about 3 eV too low, and that of an oxide of Al and Ti 1.5 eV too high. So a change in the barrier for electrons between insulators was no better than predicting none.", "caveats": ["By our own rule, a cell is partly crystallised if its cations' strongest Bragg peak is over half a perfect crystal's. Glassy ones have 0.15 to 0.4 of it, and some lie between.", "The hybrid's gaps of these glasses can miss those of real films by about 2 eV either way. Silica's is 9.9 eV against a measured 8.9 (Afanas'ev and Stesmans, 2000), and MgO's barriers on GaN are 2.3 eV for holes and 0.1 for electrons, against a measured 1.2 and 2.8 (Supardan and colleagues, 2019)."], "against_photoemission": "This very pair wasn't compared. In the check's Ga₂O₃ on GaN, the insulator's conduction edge over the channel's valence edge is 0.38 eV below one group's measured value, and the barrier for holes is within 0.1 eV of one group's measured value. This design may miss by another amount.", "quench_ps": 13.8, "partly_crystallised": false, "strongest_bragg_peak_of_the_cations": 0.196, "barriers_ev": {"electrons": 0.737, "holes": 1.164}, "r2scan_gap_at_one_k_point_ev": 2.381, "largest_force_left_ev_angstrom": 0.043, "structure_from_learned_potential": {"lattice_angstrom": [[9.567, 5.524, 0.0], [-9.567, 5.524, 0.0], [0.0, 0.0, 47.29]], "sites_fractional": [["Ga", 0.9998, 0.4967, 0.5913], ["Ga", 0.1646, 0.829, 0.5912], ["Ga", 0.9974, 0.9936, 0.5912], ["Ga", 0.1667, 0.3288, 0.5921], ["Ga", 0.3325, 0.6657, 0.5935], ["Ga", 0.3327, 0.1563, 0.5959], ["Ga", 0.4999, 0.4989, 0.5944], ["Ga", 0.6665, 0.8294, 0.591], ["Ga", 0.5019, 0.9996, 0.592], ["Ga", 0.6682, 0.3313, 0.594], ["Ga", 0.8301, 0.6626, 0.5952], ["Ga", 0.8365, 0.1624, 0.5937], ["N", 0.1667, 0.6626, 0.5789], ["N", 0.3341, 0.9957, 0.5791], ["N", 0.1685, 0.1608, 0.5804], ["N", 0.3324, 0.4979, 0.5804], ["N", 0.4999, 0.8314, 0.5794], ["N", 0.4976, 0.3278, 0.5818], ["N", 0.6648, 0.6619, 0.5794], ["N", 0.833, 0.9977, 0.579], ["N", 0.6711, 0.1661, 0.5801], ["N", 0.832, 0.4991, 0.58], ["N", 0.9949, 0.8271, 0.5791], ["N", 0.0007, 0.3285, 0.5791], ["Ga", 0.1671, 0.6661, 0.538], ["Ga", 0.3336, 0.0001, 0.5382], ["Ga", 0.1678, 0.1658, 0.5386], ["Ga", 0.3337, 0.5002, 0.5387], ["Ga", 0.4996, 0.833, 0.5382], ["Ga", 0.4994, 0.3322, 0.5395], ["Ga", 0.6666, 0.6655, 0.5384], ["Ga", 0.8332, 0.0003, 0.5379], ["Ga", 0.6678, 0.1671, 0.5386], ["Ga", 0.8327, 0.5004, 0.5387], ["Ga", 0.9985, 0.8317, 0.5381], ["Ga", 1.0, 0.3324, 0.5381], ["N", 0.0, 0.5, 0.5249], ["N", 0.1667, 0.8333, 0.5249], ["N", 0.0, 0.0, 0.5249], ["N", 0.1667, 0.3333, 0.5249], ["N", 0.3333, 0.6667, 0.5249], ["N", 0.3333, 0.1667, 0.5249], ["N", 0.5, 0.5, 0.5249], ["N", 0.6667, 0.8333, 0.5249], ["N", 0.5, 0.0, 0.5249], ["N", 0.6667, 0.3333, 0.5249], ["N", 0.8333, 0.6667, 0.5249], ["N", 0.8333, 0.1667, 0.5249], ["Ga", 0.0, 0.5, 0.4835], ["Ga", 0.1667, 0.8333, 0.4835], ["Ga", 0.0, 0.0, 0.4835], ["Ga", 0.1667, 0.3333, 0.4835], ["Ga", 0.3333, 0.6667, 0.4835], ["Ga", 0.3333, 0.1667, 0.4835], ["Ga", 0.5, 0.5, 0.4835], ["Ga", 0.6667, 0.8333, 0.4835], ["Ga", 0.5, 0.0, 0.4835], ["Ga", 0.6667, 0.3333, 0.4835], ["Ga", 0.8333, 0.6667, 0.4835], ["Ga", 0.8333, 0.1667, 0.4835], ["N", 0.1667, 0.6667, 0.4699], ["N", 0.3333, 1.0, 0.4699], ["N", 0.1667, 0.1667, 0.4699], ["N", 0.3333, 0.5, 0.4699], ["N", 0.5, 0.8333, 0.4699], ["N", 0.5, 0.3333, 0.4699], ["N", 0.6667, 0.6667, 0.4699], ["N", 0.8333, 1.0, 0.4699], ["N", 0.6667, 0.1667, 0.4699], ["N", 0.8333, 0.5, 0.4699], ["N", 0.0, 0.8333, 0.4699], ["N", 1.0, 0.3333, 0.4699], ["Ga", 0.1667, 0.6667, 0.4286], ["Ga", 0.3333, 1.0, 0.4286], ["Ga", 0.1667, 0.1667, 0.4286], ["Ga", 0.3333, 0.5, 0.4286], ["Ga", 0.5, 0.8333, 0.4286], ["Ga", 0.5, 0.3333, 0.4286], ["Ga", 0.6667, 0.6667, 0.4286], ["Ga", 0.8333, 1.0, 0.4286], ["Ga", 0.6667, 0.1667, 0.4286], ["Ga", 0.8333, 0.5, 0.4286], ["Ga", 0.0, 0.8333, 0.4286], ["Ga", 1.0, 0.3333, 0.4286], ["N", 0.0, 0.5, 0.415], ["N", 0.1667, 0.8333, 0.415], ["N", 0.0, 0.0, 0.415], ["N", 0.1667, 0.3333, 0.415], ["N", 0.3333, 0.6667, 0.415], ["N", 0.3333, 0.1667, 0.415], ["N", 0.5, 0.5, 0.415], ["N", 0.6667, 0.8333, 0.415], ["N", 0.5, 0.0, 0.415], ["N", 0.6667, 0.3333, 0.415], ["N", 0.8333, 0.6667, 0.415], ["N", 0.8333, 0.1667, 0.415], ["Ga", 0.0, 0.5, 0.3736], ["Ga", 0.1667, 0.8333, 0.3736], ["Ga", 0.0, 0.0, 0.3736], ["Ga", 0.1667, 0.3333, 0.3736], ["Ga", 0.3333, 0.6667, 0.3736], ["Ga", 0.3333, 0.1667, 0.3736], ["Ga", 0.5, 0.5, 0.3736], ["Ga", 0.6667, 0.8333, 0.3736], ["Ga", 0.5, 0.0, 0.3736], ["Ga", 0.6667, 0.3333, 0.3736], ["Ga", 0.8333, 0.6667, 0.3736], ["Ga", 0.8333, 0.1667, 0.3736], ["N", 0.1667, 0.6667, 0.3601], ["N", 0.3333, 1.0, 0.3601], ["N", 0.1667, 0.1667, 0.3601], ["N", 0.3333, 0.5, 0.3601], ["N", 0.5, 0.8333, 0.3601], ["N", 0.5, 0.3333, 0.3601], ["N", 0.6667, 0.6667, 0.3601], ["N", 0.8333, 1.0, 0.3601], ["N", 0.6667, 0.1667, 0.3601], ["N", 0.8333, 0.5, 0.3601], ["N", 0.0, 0.8333, 0.3601], ["N", 1.0, 0.3333, 0.3601], ["H", 0.3333, 1.0, 0.3385], ["H", 0.1667, 0.1667, 0.3385], ["H", 0.3333, 0.5, 0.3385], ["H", 0.5, 0.8333, 0.3385], ["H", 0.6667, 0.6667, 0.3385], ["H", 0.6667, 0.1667, 0.3385], ["H", 0.8333, 0.5, 0.3385], ["H", 0.0, 0.8333, 0.3385], ["H", 1.0, 0.3333, 0.3385], ["Ga", 0.005, 0.5011, 0.0015], ["Ga", 0.1714, 0.8351, 0.0007], ["Ga", 0.0051, 0.0027, 0.9994], ["Ga", 0.1703, 0.3371, 0.9984], ["Ga", 0.3347, 0.6698, 0.0013], ["Ga", 0.3399, 0.1669, 0.9998], ["Ga", 0.5006, 0.4965, 0.0002], ["Ga", 0.6595, 0.8254, 0.9984], ["Ga", 0.5021, 0.9993, 0.0016], ["Ga", 0.6724, 0.3367, 0.003], ["Ga", 0.8383, 0.6697, 0.999], ["Ga", 0.8372, 0.1657, 0.0009], ["N", 0.1679, 0.6683, 0.0146], ["N", 0.3379, 0.0012, 0.0146], ["N", 0.1716, 0.1712, 0.0126], ["N", 0.3341, 0.5004, 0.0132], ["N", 0.5018, 0.8335, 0.0145], ["N", 0.5036, 0.333, 0.0142], ["N", 0.6687, 0.6653, 0.0128], ["N", 0.8317, 0.9942, 0.0117], ["N", 0.6712, 0.1673, 0.014], ["N", 0.839, 0.5042, 0.0143], ["N", 0.0032, 0.8369, 0.0132], ["N", 0.0029, 0.332, 0.0137], ["Ga", 0.167, 0.6673, 0.0554], ["Ga", 0.3339, 0.0003, 0.0553], ["Ga", 0.1675, 0.1677, 0.0543], ["Ga", 0.3331, 0.4996, 0.0547], ["Ga", 0.5005, 0.8332, 0.0553], ["Ga", 0.4999, 0.3331, 0.0552], ["Ga", 0.6672, 0.6667, 0.0543], ["Ga", 0.8328, 0.9984, 0.0542], ["Ga", 0.6673, 0.1665, 0.0554], ["Ga", 0.8346, 0.5014, 0.0553], ["Ga", 0.0003, 0.8337, 0.0546], ["Ga", 0.0009, 0.3332, 0.055], ["N", 0.0, 0.5, 0.0685], ["N", 0.1667, 0.8333, 0.0685], ["N", 0.0, 0.0, 0.0685], ["N", 0.1667, 0.3333, 0.0685], ["N", 0.3333, 0.6667, 0.0685], ["N", 0.3333, 0.1667, 0.0685], ["N", 0.5, 0.5, 0.0685], ["N", 0.6667, 0.8333, 0.0685], ["N", 0.5, 0.0, 0.0685], ["N", 0.6667, 0.3333, 0.0685], ["N", 0.8333, 0.6667, 0.0685], ["N", 0.8333, 0.1667, 0.0685], ["Ga", 0.0, 0.5, 0.1098], ["Ga", 0.1667, 0.8333, 0.1098], ["Ga", 0.0, 0.0, 0.1098], ["Ga", 0.1667, 0.3333, 0.1098], ["Ga", 0.3333, 0.6667, 0.1098], ["Ga", 0.3333, 0.1667, 0.1098], ["Ga", 0.5, 0.5, 0.1098], ["Ga", 0.6667, 0.8333, 0.1098], ["Ga", 0.5, 0.0, 0.1098], ["Ga", 0.6667, 0.3333, 0.1098], ["Ga", 0.8333, 0.6667, 0.1098], ["Ga", 0.8333, 0.1667, 0.1098], ["N", 0.1667, 0.6667, 0.1234], ["N", 0.3333, 1.0, 0.1234], ["N", 0.1667, 0.1667, 0.1234], ["N", 0.3333, 0.5, 0.1234], ["N", 0.5, 0.8333, 0.1234], ["N", 0.5, 0.3333, 0.1234], ["N", 0.6667, 0.6667, 0.1234], ["N", 0.8333, 1.0, 0.1234], ["N", 0.6667, 0.1667, 0.1234], ["N", 0.8333, 0.5, 0.1234], ["N", 0.0, 0.8333, 0.1234], ["N", 1.0, 0.3333, 0.1234], ["Ga", 0.1667, 0.6667, 0.1648], ["Ga", 0.3333, 1.0, 0.1648], ["Ga", 0.1667, 0.1667, 0.1648], ["Ga", 0.3333, 0.5, 0.1648], ["Ga", 0.5, 0.8333, 0.1648], ["Ga", 0.5, 0.3333, 0.1648], ["Ga", 0.6667, 0.6667, 0.1648], ["Ga", 0.8333, 1.0, 0.1648], ["Ga", 0.6667, 0.1667, 0.1648], ["Ga", 0.8333, 0.5, 0.1648], ["Ga", 0.0, 0.8333, 0.1648], ["Ga", 1.0, 0.3333, 0.1648], ["N", 0.0, 0.5, 0.1783], ["N", 0.1667, 0.8333, 0.1783], ["N", 0.0, 0.0, 0.1783], ["N", 0.1667, 0.3333, 0.1783], ["N", 0.3333, 0.6667, 0.1783], ["N", 0.3333, 0.1667, 0.1783], ["N", 0.5, 0.5, 0.1783], ["N", 0.6667, 0.8333, 0.1783], ["N", 0.5, 0.0, 0.1783], ["N", 0.6667, 0.3333, 0.1783], ["N", 0.8333, 0.6667, 0.1783], ["N", 0.8333, 0.1667, 0.1783], ["Ga", 0.0, 0.5, 0.2197], ["Ga", 0.1667, 0.8333, 0.2197], ["Ga", 0.0, 0.0, 0.2197], ["Ga", 0.1667, 0.3333, 0.2197], ["Ga", 0.3333, 0.6667, 0.2197], ["Ga", 0.3333, 0.1667, 0.2197], ["Ga", 0.5, 0.5, 0.2197], ["Ga", 0.6667, 0.8333, 0.2197], ["Ga", 0.5, 0.0, 0.2197], ["Ga", 0.6667, 0.3333, 0.2197], ["Ga", 0.8333, 0.6667, 0.2197], ["Ga", 0.8333, 0.1667, 0.2197], ["N", 0.1667, 0.6667, 0.2332], ["N", 0.3333, 1.0, 0.2332], ["N", 0.1667, 0.1667, 0.2332], ["N", 0.3333, 0.5, 0.2332], ["N", 0.5, 0.8333, 0.2332], ["N", 0.5, 0.3333, 0.2332], ["N", 0.6667, 0.6667, 0.2332], ["N", 0.8333, 1.0, 0.2332], ["N", 0.6667, 0.1667, 0.2332], ["N", 0.8333, 0.5, 0.2332], ["N", 0.0, 0.8333, 0.2332], ["N", 1.0, 0.3333, 0.2332], ["H", 0.3333, 1.0, 0.2548], ["H", 0.1667, 0.1667, 0.2548], ["H", 0.3333, 0.5, 0.2548], ["H", 0.5, 0.8333, 0.2548], ["H", 0.6667, 0.6667, 0.2548], ["H", 0.6667, 0.1667, 0.2548], ["H", 0.8333, 0.5, 0.2548], ["H", 0.0, 0.8333, 0.2548], ["H", 1.0, 0.3333, 0.2548], ["O", 0.0004, 0.678, 0.8207], ["O", 0.7904, 0.0385, 0.8366], ["O", 0.171, 0.2707, 0.8578], ["O", 0.2304, 0.9526, 0.8223], ["O", 0.4812, 0.8878, 0.8145], ["O", 0.4894, 0.9959, 0.7337], ["Ga", 0.8423, 0.3245, 0.6462], ["O", 0.6083, 0.7859, 0.96], ["O", 0.3562, 0.5747, 0.9159], ["O", 0.7996, 0.6618, 0.634], ["Ga", 0.1911, 0.0378, 0.9421], ["O", 0.9338, 0.5526, 0.7594], ["O", 0.1046, 0.4269, 0.817], ["O", 0.0092, 0.2103, 0.6876], ["Ga", 0.8603, 0.5094, 0.948], ["Ga", 0.1274, 0.412, 0.8553], ["Ga", 0.0263, 0.1543, 0.6504], ["O", 0.7217, 0.2926, 0.7373], ["Ga", 0.6851, 0.175, 0.9483], ["O", 0.9949, 0.4799, 0.6299], ["O", 0.7003, 0.34, 0.9636], ["O", 0.3277, 0.6807, 0.9628], ["Ga", 0.5593, 0.2562, 0.7924], ["O", 0.1365, 0.8085, 0.6289], ["O", 0.3665, 0.8457, 0.9144], ["Ga", 0.5662, 0.275, 0.8548], ["O", 0.4597, 0.2563, 0.823], ["Ga", 0.5116, 0.6168, 0.9396], ["O", 0.6392, 0.1916, 0.913], ["O", 0.7949, 0.1058, 0.7185], ["O", 0.2539, 0.497, 0.6791], ["O", 0.4802, 0.4697, 0.962], ["Ga", 0.0923, 0.8079, 0.8508], ["O", 0.5116, 0.8435, 0.683], ["O", 0.0172, 0.7784, 0.677], ["O", 0.3208, 0.0761, 0.7186], ["O", 0.9642, 0.1189, 0.906], ["La", 0.07, 0.809, 0.7823], ["O", 0.3022, 0.581, 0.8594], ["O", 0.3536, 0.1608, 0.9615], ["O", 0.5332, 0.0927, 0.8571], ["Ga", 0.1877, 0.7915, 0.9287], ["Ga", 0.8379, 0.9112, 0.7689], ["O", 0.5594, 0.2028, 0.6845], ["O", 0.1149, 0.792, 0.7306], ["Ga", 0.1522, 0.3653, 0.7075], ["O", 0.344, 0.6876, 0.6326], ["O", 0.2045, 0.6713, 0.7748], ["Ga", 0.4062, 0.6686, 0.6961], ["La", 0.511, 0.3269, 0.9247], ["Ga", 0.5097, 0.8625, 0.938], ["O", 0.2562, 0.8037, 0.8617], ["O", 0.7983, 0.4865, 0.9123], ["O", 0.2482, 0.1759, 0.913], ["O", 0.7611, 0.784, 0.8614], ["Ga", 0.6641, 0.029, 0.8094], ["Ga", 0.3077, 0.8965, 0.7144], ["O", 0.3843, 0.3178, 0.6742], ["O", 0.9761, 0.9831, 0.6311], ["O", 0.8324, 0.8688, 0.6853], ["O", 0.8718, 0.3976, 0.682], ["La", 0.8587, 0.7786, 0.9074], ["Ga", 0.3313, 0.4217, 0.6529], ["Ga", 0.5138, 0.8379, 0.6453], ["Ga", 0.1107, 0.6106, 0.7414], ["Ga", 0.8767, 0.9286, 0.8379], ["Ga", 0.291, 0.6919, 0.8883], ["O", 0.2951, 0.3574, 0.7842], ["O", 0.1203, 0.0688, 0.6755], ["Ga", 0.002, 0.1747, 0.943], ["O", 0.145, 0.3473, 0.9576], ["O", 0.2705, 0.698, 0.7142], ["O", 0.4937, 0.5033, 0.6333], ["O", 0.1316, 0.6111, 0.9137], ["O", 0.25, 0.295, 0.7257], ["Ga", 0.2694, 0.1805, 0.6985], ["O", 0.0459, 0.9789, 0.8596], ["O", 0.6699, 0.8383, 0.6306], ["O", 0.6826, 0.4497, 0.784], ["O", 0.5196, 0.5614, 0.7588], ["O", 0.9694, 0.9751, 0.8015], ["Ga", 0.6401, 0.5923, 0.7906], ["Ga", 0.1189, 0.1341, 0.8856], ["Ga", 0.8565, 0.2964, 0.714], ["O", 0.8057, 0.7339, 0.7772], ["O", 0.0454, 0.4196, 0.7275], ["O", 0.5227, 0.0012, 0.6315], ["Ga", 0.7495, 0.4734, 0.7451], ["O", 0.6876, 0.205, 0.8014], ["Ga", 0.1943, 0.5288, 0.9418], ["O", 0.6828, 0.8362, 0.7372], ["O", 0.8699, 0.1777, 0.6339], ["O", 0.7543, 0.4034, 0.8498], ["O", 0.8497, 0.6612, 0.9603], ["Ga", 0.4526, 0.0811, 0.657], ["O", 0.3025, 0.9181, 0.6744], ["O", 0.0292, 0.0351, 0.9597], ["O", 0.6242, 0.6022, 0.9129], ["O", 0.9649, 0.9532, 0.7353], ["O", 0.5576, 0.3862, 0.7258], ["O", 0.787, 0.6306, 0.7198], ["La", 0.5281, 0.5847, 0.8679], ["La", 0.9028, 0.4403, 0.8088], ["Ga", 0.6335, 0.6578, 0.7276], ["O", 0.5419, 0.0091, 0.9629], ["Ga", 0.1526, 0.9411, 0.6552], ["O", 0.5386, 0.6019, 0.8187], ["Ga", 0.386, 0.9452, 0.838], ["O", 0.683, 0.3242, 0.6331], ["O", 0.014, 0.5061, 0.9622], ["Ga", 0.9579, 0.8007, 0.7115], ["La", 0.22, 0.1799, 0.816], ["O", 0.6324, 0.8983, 0.9084], ["O", 0.8424, 0.1662, 0.9602], ["La", 0.6279, 0.4476, 0.6724], ["O", 0.5008, 0.3627, 0.8774], ["Ga", 0.4029, 0.359, 0.7532], ["Ga", 0.8861, 0.4951, 0.879], ["La", 0.3274, 0.5898, 0.7996], ["Ga", 0.5201, 0.1889, 0.726], ["O", 0.7372, 0.0063, 0.7755], ["Ga", 0.8158, 0.8226, 0.648], ["O", 0.4319, 0.2039, 0.7643], ["O", 0.3228, 0.1031, 0.6341], ["La", 0.7337, 0.0929, 0.8829], ["O", 0.1918, 0.87, 0.963], ["O", 0.9644, 0.6875, 0.8769], ["O", 0.1076, 0.8918, 0.9152], ["O", 0.5216, 0.5953, 0.6968], ["Ga", 0.642, 0.9786, 0.7402], ["O", 0.9696, 0.3869, 0.8727], ["Ga", 0.9011, 0.0285, 0.7064], ["La", 0.128, 0.6486, 0.6625], ["O", 0.1716, 0.3076, 0.6318]]}, "structure_after_r2scan": {"lattice_angstrom": [[9.567, 5.524, 0.0], [-9.567, 5.524, 0.0], [0.0, 0.0, 47.29]], "sites_fractional": [["Ga", 0.9981, 0.4966, 0.5914], ["Ga", 0.1633, 0.8301, 0.5912], ["Ga", 0.996, 0.9943, 0.5912], ["Ga", 0.1649, 0.3289, 0.5924], ["Ga", 0.3311, 0.666, 0.5937], ["Ga", 0.3317, 0.1573, 0.5958], ["Ga", 0.4979, 0.4996, 0.5945], ["Ga", 0.665, 0.83, 0.5914], ["Ga", 0.5006, 0.0003, 0.5924], ["Ga", 0.6661, 0.3317, 0.594], ["Ga", 0.8286, 0.6629, 0.5952], ["Ga", 0.8347, 0.163, 0.5939], ["N", 0.1653, 0.6633, 0.5791], ["N", 0.3333, 0.9964, 0.5791], ["N", 0.1674, 0.1615, 0.5804], ["N", 0.3305, 0.4981, 0.5803], ["N", 0.4987, 0.832, 0.5796], ["N", 0.4964, 0.329, 0.5816], ["N", 0.6634, 0.6627, 0.5795], ["N", 0.8313, 0.9984, 0.579], ["N", 0.6695, 0.1663, 0.5801], ["N", 0.8307, 0.4994, 0.5799], ["N", 0.9936, 0.8278, 0.579], ["N", 0.9993, 0.3288, 0.5791], ["Ga", 0.167, 0.6662, 0.5382], ["Ga", 0.3336, 0.0002, 0.5382], ["Ga", 0.1677, 0.1661, 0.5387], ["Ga", 0.3334, 0.5002, 0.5388], ["Ga", 0.4996, 0.8332, 0.5383], ["Ga", 0.4992, 0.3325, 0.5395], ["Ga", 0.6665, 0.6657, 0.5385], ["Ga", 0.833, 0.0004, 0.538], ["Ga", 0.6676, 0.1671, 0.5387], ["Ga", 0.8325, 0.5006, 0.5387], ["Ga", 0.9982, 0.8318, 0.5381], ["Ga", 0.9998, 0.3325, 0.5382], ["N", 0.0, 0.5, 0.5249], ["N", 0.1667, 0.8333, 0.5249], ["N", 0.0, 0.0, 0.5249], ["N", 0.1667, 0.3333, 0.5249], ["N", 0.3333, 0.6667, 0.5249], ["N", 0.3333, 0.1667, 0.5249], ["N", 0.5, 0.5, 0.5249], ["N", 0.6667, 0.8333, 0.5249], ["N", 0.5, 0.0, 0.5249], ["N", 0.6667, 0.3333, 0.5249], ["N", 0.8333, 0.6667, 0.5249], ["N", 0.8333, 0.1667, 0.5249], ["Ga", 0.0, 0.5, 0.4835], ["Ga", 0.1667, 0.8333, 0.4835], ["Ga", 0.0, 0.0, 0.4835], ["Ga", 0.1667, 0.3333, 0.4835], ["Ga", 0.3333, 0.6667, 0.4835], ["Ga", 0.3333, 0.1667, 0.4835], ["Ga", 0.5, 0.5, 0.4835], ["Ga", 0.6667, 0.8333, 0.4835], ["Ga", 0.5, 0.0, 0.4835], ["Ga", 0.6667, 0.3333, 0.4835], ["Ga", 0.8333, 0.6667, 0.4835], ["Ga", 0.8333, 0.1667, 0.4835], ["N", 0.1667, 0.6667, 0.4699], ["N", 0.3333, 1.0, 0.4699], ["N", 0.1667, 0.1667, 0.4699], ["N", 0.3333, 0.5, 0.4699], ["N", 0.5, 0.8333, 0.4699], ["N", 0.5, 0.3333, 0.4699], ["N", 0.6667, 0.6667, 0.4699], ["N", 0.8333, 1.0, 0.4699], ["N", 0.6667, 0.1667, 0.4699], ["N", 0.8333, 0.5, 0.4699], ["N", 0.0, 0.8333, 0.4699], ["N", 1.0, 0.3333, 0.4699], ["Ga", 0.1667, 0.6667, 0.4286], ["Ga", 0.3333, 1.0, 0.4286], ["Ga", 0.1667, 0.1667, 0.4286], ["Ga", 0.3333, 0.5, 0.4286], ["Ga", 0.5, 0.8333, 0.4286], ["Ga", 0.5, 0.3333, 0.4286], ["Ga", 0.6667, 0.6667, 0.4286], ["Ga", 0.8333, 1.0, 0.4286], ["Ga", 0.6667, 0.1667, 0.4286], ["Ga", 0.8333, 0.5, 0.4286], ["Ga", 0.0, 0.8333, 0.4286], ["Ga", 1.0, 0.3333, 0.4286], ["N", 0.0, 0.5, 0.415], ["N", 0.1667, 0.8333, 0.415], ["N", 0.0, 0.0, 0.415], ["N", 0.1667, 0.3333, 0.415], ["N", 0.3333, 0.6667, 0.415], ["N", 0.3333, 0.1667, 0.415], ["N", 0.5, 0.5, 0.415], ["N", 0.6667, 0.8333, 0.415], ["N", 0.5, 0.0, 0.415], ["N", 0.6667, 0.3333, 0.415], ["N", 0.8333, 0.6667, 0.415], ["N", 0.8333, 0.1667, 0.415], ["Ga", 0.0, 0.5, 0.3736], ["Ga", 0.1667, 0.8333, 0.3736], ["Ga", 0.0, 0.0, 0.3736], ["Ga", 0.1667, 0.3333, 0.3736], ["Ga", 0.3333, 0.6667, 0.3736], ["Ga", 0.3333, 0.1667, 0.3736], ["Ga", 0.5, 0.5, 0.3736], ["Ga", 0.6667, 0.8333, 0.3736], ["Ga", 0.5, 0.0, 0.3736], ["Ga", 0.6667, 0.3333, 0.3736], ["Ga", 0.8333, 0.6667, 0.3736], ["Ga", 0.8333, 0.1667, 0.3736], ["N", 0.1667, 0.6667, 0.3601], ["N", 0.3333, 1.0, 0.3601], ["N", 0.1667, 0.1667, 0.3601], ["N", 0.3333, 0.5, 0.3601], ["N", 0.5, 0.8333, 0.3601], ["N", 0.5, 0.3333, 0.3601], ["N", 0.6667, 0.6667, 0.3601], ["N", 0.8333, 1.0, 0.3601], ["N", 0.6667, 0.1667, 0.3601], ["N", 0.8333, 0.5, 0.3601], ["N", 0.0, 0.8333, 0.3601], ["N", 1.0, 0.3333, 0.3601], ["H", 0.3333, 1.0, 0.3385], ["H", 0.1667, 0.1667, 0.3385], ["H", 0.3333, 0.5, 0.3385], ["H", 0.5, 0.8333, 0.3385], ["H", 0.6667, 0.6667, 0.3385], ["H", 0.6667, 0.1667, 0.3385], ["H", 0.8333, 0.5, 0.3385], ["H", 0.0, 0.8333, 0.3385], ["H", 1.0, 0.3333, 0.3385], ["Ga", 0.0028, 0.5024, 0.0014], ["Ga", 0.1714, 0.838, 0.0004], ["Ga", 0.0036, 0.0051, 0.999], ["Ga", 0.1699, 0.3399, 0.9987], ["Ga", 0.3334, 0.6681, 0.0014], ["Ga", 0.3379, 0.1689, 0.9995], ["Ga", 0.4987, 0.4989, 0.0003], ["Ga", 0.6579, 0.8292, 0.9976], ["Ga", 0.5018, 0.0031, 0.0009], ["Ga", 0.6716, 0.3407, 0.003], ["Ga", 0.8372, 0.6739, 0.9992], ["Ga", 0.8356, 0.169, 0.0012], ["N", 0.1676, 0.6699, 0.0141], ["N", 0.3379, 0.0042, 0.0144], ["N", 0.1699, 0.1726, 0.0125], ["N", 0.3332, 0.5005, 0.0142], ["N", 0.4997, 0.836, 0.0139], ["N", 0.5023, 0.3352, 0.0141], ["N", 0.6671, 0.6691, 0.0126], ["N", 0.8306, 0.9969, 0.0116], ["N", 0.6702, 0.1708, 0.0141], ["N", 0.8387, 0.5078, 0.0144], ["N", 0.0036, 0.8402, 0.0131], ["N", 0.0022, 0.3348, 0.014], ["Ga", 0.167, 0.6676, 0.0551], ["Ga", 0.3341, 0.0007, 0.055], ["Ga", 0.1673, 0.1679, 0.0542], ["Ga", 0.3328, 0.4993, 0.055], ["Ga", 0.5003, 0.8337, 0.0549], ["Ga", 0.4995, 0.3333, 0.0551], ["Ga", 0.6669, 0.6673, 0.0541], ["Ga", 0.8326, 0.9984, 0.054], ["Ga", 0.6669, 0.1668, 0.0553], ["Ga", 0.8346, 0.5019, 0.0553], ["Ga", 0.0005, 0.8343, 0.0544], ["Ga", 0.001, 0.3337, 0.055], ["N", 0.0, 0.5, 0.0685], ["N", 0.1667, 0.8333, 0.0685], ["N", 0.0, 0.0, 0.0685], ["N", 0.1667, 0.3333, 0.0685], ["N", 0.3333, 0.6667, 0.0685], ["N", 0.3333, 0.1667, 0.0685], ["N", 0.5, 0.5, 0.0685], ["N", 0.6667, 0.8333, 0.0685], ["N", 0.5, 0.0, 0.0685], ["N", 0.6667, 0.3333, 0.0685], ["N", 0.8333, 0.6667, 0.0685], ["N", 0.8333, 0.1667, 0.0685], ["Ga", 0.0, 0.5, 0.1098], ["Ga", 0.1667, 0.8333, 0.1098], ["Ga", 0.0, 0.0, 0.1098], ["Ga", 0.1667, 0.3333, 0.1098], ["Ga", 0.3333, 0.6667, 0.1098], ["Ga", 0.3333, 0.1667, 0.1098], ["Ga", 0.5, 0.5, 0.1098], ["Ga", 0.6667, 0.8333, 0.1098], ["Ga", 0.5, 0.0, 0.1098], ["Ga", 0.6667, 0.3333, 0.1098], ["Ga", 0.8333, 0.6667, 0.1098], ["Ga", 0.8333, 0.1667, 0.1098], ["N", 0.1667, 0.6667, 0.1234], ["N", 0.3333, 1.0, 0.1234], ["N", 0.1667, 0.1667, 0.1234], ["N", 0.3333, 0.5, 0.1234], ["N", 0.5, 0.8333, 0.1234], ["N", 0.5, 0.3333, 0.1234], ["N", 0.6667, 0.6667, 0.1234], ["N", 0.8333, 1.0, 0.1234], ["N", 0.6667, 0.1667, 0.1234], ["N", 0.8333, 0.5, 0.1234], ["N", 0.0, 0.8333, 0.1234], ["N", 1.0, 0.3333, 0.1234], ["Ga", 0.1667, 0.6667, 0.1648], ["Ga", 0.3333, 1.0, 0.1648], ["Ga", 0.1667, 0.1667, 0.1648], ["Ga", 0.3333, 0.5, 0.1648], ["Ga", 0.5, 0.8333, 0.1648], ["Ga", 0.5, 0.3333, 0.1648], ["Ga", 0.6667, 0.6667, 0.1648], ["Ga", 0.8333, 1.0, 0.1648], ["Ga", 0.6667, 0.1667, 0.1648], ["Ga", 0.8333, 0.5, 0.1648], ["Ga", 0.0, 0.8333, 0.1648], ["Ga", 1.0, 0.3333, 0.1648], ["N", 0.0, 0.5, 0.1783], ["N", 0.1667, 0.8333, 0.1783], ["N", 0.0, 0.0, 0.1783], ["N", 0.1667, 0.3333, 0.1783], ["N", 0.3333, 0.6667, 0.1783], ["N", 0.3333, 0.1667, 0.1783], ["N", 0.5, 0.5, 0.1783], ["N", 0.6667, 0.8333, 0.1783], ["N", 0.5, 0.0, 0.1783], ["N", 0.6667, 0.3333, 0.1783], ["N", 0.8333, 0.6667, 0.1783], ["N", 0.8333, 0.1667, 0.1783], ["Ga", 0.0, 0.5, 0.2197], ["Ga", 0.1667, 0.8333, 0.2197], ["Ga", 0.0, 0.0, 0.2197], ["Ga", 0.1667, 0.3333, 0.2197], ["Ga", 0.3333, 0.6667, 0.2197], ["Ga", 0.3333, 0.1667, 0.2197], ["Ga", 0.5, 0.5, 0.2197], ["Ga", 0.6667, 0.8333, 0.2197], ["Ga", 0.5, 0.0, 0.2197], ["Ga", 0.6667, 0.3333, 0.2197], ["Ga", 0.8333, 0.6667, 0.2197], ["Ga", 0.8333, 0.1667, 0.2197], ["N", 0.1667, 0.6667, 0.2332], ["N", 0.3333, 1.0, 0.2332], ["N", 0.1667, 0.1667, 0.2332], ["N", 0.3333, 0.5, 0.2332], ["N", 0.5, 0.8333, 0.2332], ["N", 0.5, 0.3333, 0.2332], ["N", 0.6667, 0.6667, 0.2332], ["N", 0.8333, 1.0, 0.2332], ["N", 0.6667, 0.1667, 0.2332], ["N", 0.8333, 0.5, 0.2332], ["N", 0.0, 0.8333, 0.2332], ["N", 1.0, 0.3333, 0.2332], ["H", 0.3333, 1.0, 0.2548], ["H", 0.1667, 0.1667, 0.2548], ["H", 0.3333, 0.5, 0.2548], ["H", 0.5, 0.8333, 0.2548], ["H", 0.6667, 0.6667, 0.2548], ["H", 0.6667, 0.1667, 0.2548], ["H", 0.8333, 0.5, 0.2548], ["H", 0.0, 0.8333, 0.2548], ["H", 1.0, 0.3333, 0.2548], ["O", 0.9963, 0.6619, 0.8191], ["O", 0.7741, 0.0437, 0.8359], ["O", 0.1935, 0.304, 0.8586], ["O", 0.2105, 0.9435, 0.8243], ["O", 0.4619, 0.8875, 0.8144], ["O", 0.472, 0.9965, 0.7344], ["Ga", 0.8368, 0.3254, 0.6463], ["O", 0.6056, 0.798, 0.9589], ["O", 0.3322, 0.5639, 0.9134], ["O", 0.7964, 0.6621, 0.6338], ["Ga", 0.1871, 0.0475, 0.9409], ["O", 0.9197, 0.5562, 0.7587], ["O", 0.0886, 0.4242, 0.8174], ["O", 0.9933, 0.2066, 0.688], ["Ga", 0.859, 0.5206, 0.9476], ["Ga", 0.126, 0.426, 0.8555], ["Ga", 0.021, 0.1545, 0.6509], ["O", 0.7081, 0.2979, 0.7378], ["Ga", 0.6892, 0.1919, 0.9479], ["O", 0.9894, 0.4809, 0.6299], ["O", 0.699, 0.3526, 0.9636], ["O", 0.328, 0.6496, 0.9631], ["Ga", 0.5423, 0.2593, 0.7925], ["O", 0.1329, 0.8137, 0.6288], ["O", 0.3775, 0.8451, 0.9159], ["Ga", 0.5582, 0.2767, 0.8547], ["O", 0.4442, 0.2535, 0.8238], ["Ga", 0.4804, 0.6202, 0.9412], ["O", 0.6464, 0.2153, 0.9128], ["O", 0.7762, 0.1094, 0.7189], ["O", 0.2396, 0.4968, 0.679], ["O", 0.4769, 0.4785, 0.9622], ["Ga", 0.0907, 0.7868, 0.8488], ["O", 0.4996, 0.8448, 0.6832], ["O", 0.0124, 0.7866, 0.6769], ["O", 0.3093, 0.0818, 0.7182], ["O", 0.9736, 0.1616, 0.906], ["La", 0.0502, 0.8048, 0.7823], ["O", 0.2983, 0.5957, 0.8572], ["O", 0.348, 0.1663, 0.9611], ["O", 0.5248, 0.0955, 0.8577], ["Ga", 0.1971, 0.8081, 0.9279], ["Ga", 0.8277, 0.9158, 0.7691], ["O", 0.5522, 0.2056, 0.6851], ["O", 0.1018, 0.7979, 0.7311], ["Ga", 0.1342, 0.3643, 0.7072], ["O", 0.3406, 0.6874, 0.6328], ["O", 0.1918, 0.6707, 0.7736], ["Ga", 0.3914, 0.6694, 0.6961], ["La", 0.507, 0.3411, 0.9253], ["Ga", 0.5429, 0.899, 0.9354], ["O", 0.2546, 0.8086, 0.8646], ["O", 0.7981, 0.5106, 0.9119], ["O", 0.2468, 0.1868, 0.9125], ["O", 0.7527, 0.7849, 0.8611], ["Ga", 0.6441, 0.0272, 0.8092], ["Ga", 0.293, 0.9013, 0.7147], ["O", 0.3767, 0.3235, 0.6742], ["O", 0.9715, 0.9841, 0.6307], ["O", 0.8281, 0.8737, 0.6849], ["O", 0.8608, 0.4001, 0.6818], ["La", 0.8466, 0.7782, 0.9068], ["Ga", 0.3248, 0.4283, 0.653], ["Ga", 0.5103, 0.8382, 0.6457], ["Ga", 0.0965, 0.6128, 0.7406], ["Ga", 0.8639, 0.9374, 0.8389], ["Ga", 0.2887, 0.6901, 0.8898], ["O", 0.2843, 0.3599, 0.785], ["O", 0.1179, 0.0773, 0.6742], ["Ga", 0.9969, 0.1822, 0.9438], ["O", 0.1411, 0.3494, 0.9586], ["O", 0.2541, 0.7003, 0.7131], ["O", 0.4873, 0.5048, 0.6332], ["O", 0.1282, 0.625, 0.9145], ["O", 0.2377, 0.3008, 0.7255], ["Ga", 0.2599, 0.1881, 0.6984], ["O", 0.0321, 0.0194, 0.8592], ["O", 0.6664, 0.8385, 0.631], ["O", 0.667, 0.4528, 0.7839], ["O", 0.5057, 0.5679, 0.7579], ["O", 0.9547, 0.9753, 0.8015], ["Ga", 0.6252, 0.5966, 0.7898], ["Ga", 0.119, 0.1623, 0.8858], ["Ga", 0.8398, 0.2992, 0.7141], ["O", 0.7918, 0.736, 0.7761], ["O", 0.0292, 0.4203, 0.7275], ["O", 0.5179, 0.0007, 0.6319], ["Ga", 0.7342, 0.4786, 0.7449], ["O", 0.6678, 0.2021, 0.8002], ["Ga", 0.177, 0.5251, 0.9415], ["O", 0.6752, 0.8441, 0.7342], ["O", 0.8652, 0.1791, 0.634], ["O", 0.752, 0.3881, 0.8503], ["O", 0.8495, 0.6707, 0.9606], ["Ga", 0.4491, 0.0825, 0.6574], ["O", 0.2955, 0.9234, 0.6746], ["O", 0.024, 0.0397, 0.9592], ["O", 0.6045, 0.6183, 0.9136], ["O", 0.9521, 0.9591, 0.7355], ["O", 0.5452, 0.3919, 0.7255], ["O", 0.7754, 0.6354, 0.7189], ["La", 0.5156, 0.5853, 0.8673], ["La", 0.8888, 0.4289, 0.8054], ["Ga", 0.6209, 0.6618, 0.7267], ["O", 0.5444, 0.0255, 0.9622], ["Ga", 0.1505, 0.9478, 0.6551], ["O", 0.5269, 0.6093, 0.818], ["Ga", 0.3765, 0.9488, 0.8396], ["O", 0.6773, 0.3235, 0.6329], ["O", 0.0062, 0.5047, 0.9619], ["Ga", 0.9465, 0.8074, 0.7109], ["La", 0.2017, 0.1815, 0.8173], ["O", 0.6731, 0.9496, 0.9084], ["O", 0.8396, 0.1749, 0.9611], ["La", 0.6185, 0.448, 0.6723], ["O", 0.5089, 0.3756, 0.8777], ["Ga", 0.388, 0.3638, 0.7533], ["Ga", 0.8796, 0.5013, 0.8785], ["La", 0.3146, 0.5964, 0.8002], ["Ga", 0.5067, 0.1931, 0.7265], ["O", 0.7145, 0.9971, 0.7756], ["Ga", 0.8148, 0.8239, 0.6479], ["O", 0.419, 0.2094, 0.7638], ["O", 0.3224, 0.1068, 0.6338], ["La", 0.755, 0.1383, 0.8808], ["O", 0.1965, 0.8741, 0.963], ["O", 0.9547, 0.6925, 0.8745], ["O", 0.1064, 0.8992, 0.915], ["O", 0.5093, 0.5994, 0.6958], ["Ga", 0.6234, 0.9771, 0.7402], ["O", 0.9754, 0.4022, 0.8758], ["Ga", 0.876, 0.0254, 0.7074], ["La", 0.1202, 0.6531, 0.6622], ["O", 0.1654, 0.3092, 0.632]]}, "definitions": "The barrier for holes is the channel's valence edge less the insulator's, and that for electrons is the insulator's conduction edge less the channel's. By our own rule, the glass's valence edge passes over one filled level for every 20 anions, which in oxides usually puts it 0.2 to 0.7 eV under the highest, and with nitrogen can put it further. Its conduction edge passes over up to as many empty levels that are spread over fewer than ten atoms.", "run_times": ["r²SCAN and HSE06 on the channel's crystal (4 atoms): 11 s on 16 vCPUs (Intel Xeon).", "melt, quench and vibrations of the glass with PET-MAD, 6 runs (115 atoms): 2,805 to 3,115 s each on 4 vCPUs (AMD EPYC).", "r²SCAN relaxation of the glass in the DFT code, 6 runs (115 atoms): 160 to 260 s each on 16 vCPUs (AMD EPYC, Intel Xeon).", "levels of the glass in the DFT code, once with HSE06 and twice with dielectric-dependent PBE0, 6 runs (115 atoms): 448 to 508 s each on 16 vCPUs (AMD EPYC).", "melt and quench of the insulator on the channel with PET-MAD, 10 runs (302 atoms): 1,049 to 3,264 s each on 16 vCPUs (AMD EPYC, Intel Xeon).", "r²SCAN relaxation of the stack in the DFT code, 10 runs (392 atoms): 477 to 1,492 s each on 16 vCPUs (AMD EPYC, Intel Xeon)."]}